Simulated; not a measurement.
{"formula": "SrAl2Te4", "space_group": "I422", "property": "electronic permittivity and Born charges", "method": {"name": "HSE06 perturbation theory, with the ions held, on the structure from r²SCAN+rVV10", "program": "dft", "known_error": "In our tests of HSE06 on 19 crystals without moments, the electronic permittivity was typically 2% from the measured one, and at worst 35% too low."}, "notes": ["The indices and the reflectance, at normal incidence, hold well below the gap and above the vibrations, and the polarisability is by Clausius and Mossotti's relation. A single permittivity is a mean over directions, and the single index and the reflectance follow from the mean electronic permittivity. The principal indices are listed lowest first, and the birefringence is their spread.", "Tensors have x along a and y in the plane of a and b, and a Born tensor is that of the atom at its site's listed position, with a row for each direction of the field.", "The structure's stability wasn't tested in HSE06.", "The values leave out spin–orbit coupling.", "The remaining notes are on the crystal's structure and ground state.", "The gap in r²SCAN+rVV10 is typically 20 to 30% too narrow, by our tests.", "With spin–orbit coupling a gap in r²SCAN+rVV10 is usually too narrow, so it needn't be nearer the real one than the gap without."], "caution": "The crystal's structure or ground state is in some doubt; see the notes after the results.", "values": {"electronic_permittivity": 6.57, "refractive_index": 2.56, "principal_refractive_indices": [2.466, 2.466, 2.746], "birefringence": 0.281, "reflectance_below_the_gap": 0.192, "electronic_polarisability_Å3_per_formula_unit": 35.8, "electronic_permittivity_tensor": [[6.08, 0, 0], [0, 6.08, 0], [0, 0, 7.54]], "born_charges_e": [{"site": "Sr", "mean": 2.73, "tensor": [[3.0, 0, 0], [0, 3.0, 0], [0, 0, 2.21]]}, {"site": "Al", "mean": 2.47, "tensor": [[2.07, 0, 0], [0, 1.99, 0], [0, 0, 3.33]]}, {"site": "Te", "mean": -1.92, "tensor": [[-1.77, -0.2, -0.27], [-0.2, -1.77, 0.27], [-0.41, 0.41, -2.22]]}]}, "structure": {"cell": {"a": 8.312, "c": 6.688}, "sites": [["Sr", "2a", 0, 0, 0], ["Al", "4c", 0, 0.5, 0], ["Te", "8j", 0.1727, 0.6727, 0.25]], "relaxed_in": "r²SCAN+rVV10", "starting_structure": "a calculated one from the Materials Project"}, "ground_state": {"method": "r²SCAN+rVV10", "program": "dft", "energy_above_hull_meV_per_atom": 13, "magnetic_order": "none"}, "notes_on_the_results": {"notes": ["The remaining notes are on the crystal's structure and ground state.", "The crystal lies 13 meV per atom above another structure of this formula, one built by analogy with a form of BaAl₂Te₄, in space group P4/nbm."]}, "run_times": {"this_property": ["HSE06 single point (7 atoms, 3×3×3 k-mesh): 11 s on 16 vCPUs (Intel Xeon).", "HSE06 DFPT permittivity and Born charges with their ground state (7 atoms, 3×3×3 k-mesh, further k-points of its own for the field's response): 2.0 min on 16 vCPUs (Intel Xeon).", "Together these used 34 vCPU-minutes."]}}